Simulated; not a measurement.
{"series": "Ions by the loss of L from BBr3L (L neutral), in the gas", "what_changes": "the ligand L", "about": "These values are gathered from the members' own records, and the series may have further members that aren't given here. A pair of members is compared in the methods that have both. The methods disagree on it if two put it in opposite orders, each by more than any stated margin, and it's otherwise too close to tell if one is within that margin. Signs are counted likewise. A percentage is null where the mean size is within the margin. Agreement between methods doesn't show that they're right.", "quantities": [{"quantity": "the threshold at 0 K of dissociative ionisation, in eV", "methods_and_checks": ["A threshold is the least energy that an electron has to bring for the parts at rest, with no barrier or resonance calculated, and a negative one means that the step gives out energy. Single points in PySCF, in a triple-zeta basis with diffuse functions (quadruple zeta for CCSD(T)), on ωB97X-D3(BJ) structures, with a shared spin–orbit shift and, unless the value is vertical, zero-point energy. A member may never have been made. Each ion has the lowest form that any start reached. Other isomers weren't searched for, and may lie lower. The check that follows covers only the members that are marked as within it. On 16 measured thresholds of dissociative ionisation (of halomethanes, three hydrides and three carbonyls), ωB97M-V is off by a mean of 0.25 eV (2.1%), which passes the limit of 3% that was set beforehand, as do its trends."], "members": [{"member": "e⁻ + BBr3(CO) → BBr3⁺ + CO + 2 e⁻ (L = CO, carbonyl)", "ωB97M-V": 10.37, "PBE0-D3(BJ)": 10.46, "r²SCAN-D4": 10.4, "B2GP-PLYP-D3(BJ)": 10.39, "CCSD(T)": 10.45}, {"member": "e⁻ + BBr3(PMe3) → BBr3⁺ + PMe3 + 2 e⁻ (L = PMe3, trimethylphosphine)", "ωB97M-V": 11.89, "PBE0-D3(BJ)": 11.88, "r²SCAN-D4": 11.68, "B2GP-PLYP-D3(BJ)": 11.95, "CCSD(T)": 12.01}, {"member": "e⁻ + BBr3(NHMe2) → BBr3⁺ + HNMe2 + 2 e⁻ (L = NHMe2, dimethylamine)", "ωB97M-V": 11.85, "PBE0-D3(BJ)": 11.67, "r²SCAN-D4": 11.51, "B2GP-PLYP-D3(BJ)": 11.8, "CCSD(T)": 12.0}, {"member": "e⁻ + BBr3(py) → BBr3⁺ + pyridine + 2 e⁻ (L = py, pyridine)", "ωB97M-V": 11.62, "PBE0-D3(BJ)": 11.48, "r²SCAN-D4": 11.34, "B2GP-PLYP-D3(BJ)": 11.6, "CCSD(T)": 11.76}, {"member": "e⁻ + BBr3(NCMe) → BBr3⁺ + MeCN + 2 e⁻ (L = NCMe, acetonitrile)", "ωB97M-V": 10.83, "PBE0-D3(BJ)": 10.75, "r²SCAN-D4": 10.63, "B2GP-PLYP-D3(BJ)": 10.81, "CCSD(T)": 10.91}, {"member": "e⁻ + BBr3(OMe2) → BBr3⁺ + Me2O + 2 e⁻ (L = OMe2, dimethyl ether)", "ωB97M-V": 10.98, "PBE0-D3(BJ)": 10.73, "r²SCAN-D4": 10.63, "B2GP-PLYP-D3(BJ)": 10.9, "CCSD(T)": 11.09}, {"member": "e⁻ + BBr3(thf) → BBr3⁺ + THF + 2 e⁻ (L = thf, tetrahydrofuran)", "ωB97M-V": 11.25, "PBE0-D3(BJ)": 10.99, "r²SCAN-D4": 10.89, "B2GP-PLYP-D3(BJ)": 11.18, "CCSD(T)": 11.35}, {"member": "e⁻ + BBr3(SMe2) → BBr3⁺ + Me2S + 2 e⁻ (L = SMe2, dimethyl sulfide)", "ωB97M-V": 11.19, "PBE0-D3(BJ)": 11.12, "r²SCAN-D4": 10.96, "B2GP-PLYP-D3(BJ)": 11.19, "CCSD(T)": 11.3}], "agreement": {"margin": 0.05, "all methods": {"on_each_member's_sign": {"agree": 8, "disagree": 0}, "on_each_pair's_order": {"agree": 25, "disagree": 1, "too_close_to_tell": 2}}, "PBE0-D3(BJ) against ωB97M-V": {"on_each_member's_sign": {"agree": 8, "disagree": 0}, "on_each_pair's_order": {"agree": 25, "disagree": 1, "too_close_to_tell": 2}, "mean_difference": -0.112, "mean_absolute_difference_as_percent_of_the_mean_size": 1.2, "mean_absolute_difference_in_changes_between_members_as_percent_of_their_mean_size": 22.8}, "r²SCAN-D4 against ωB97M-V": {"on_each_member's_sign": {"agree": 8, "disagree": 0}, "on_each_pair's_order": {"agree": 25, "disagree": 1, "too_close_to_tell": 2}, "mean_difference": -0.242, "mean_absolute_difference_as_percent_of_the_mean_size": 2.2, "mean_absolute_difference_in_changes_between_members_as_percent_of_their_mean_size": 22.1}, "B2GP-PLYP-D3(BJ) against ωB97M-V": {"on_each_member's_sign": {"agree": 8, "disagree": 0}, "on_each_pair's_order": {"agree": 26, "disagree": 0, "too_close_to_tell": 2}, "mean_difference": -0.02, "mean_absolute_difference_as_percent_of_the_mean_size": 0.4, "mean_absolute_difference_in_changes_between_members_as_percent_of_their_mean_size": 8.9}, "CCSD(T) against ωB97M-V": {"on_each_member's_sign": {"agree": 8, "disagree": 0}, "on_each_pair's_order": {"agree": 26, "disagree": 0, "too_close_to_tell": 2}, "mean_difference": 0.111, "mean_absolute_difference_as_percent_of_the_mean_size": 1.0, "mean_absolute_difference_in_changes_between_members_as_percent_of_their_mean_size": 4.8}}}, {"quantity": "the threshold at 0 K of dissociative attachment, with the electron on what remains, in eV", "methods_and_checks": ["A threshold is the least energy that an electron has to bring for the parts at rest, with no barrier or resonance calculated, and a negative one means that the step gives out energy. Single points in PySCF, in a triple-zeta basis with diffuse functions (quadruple zeta for CCSD(T)), on ωB97X-D3(BJ) structures, with a shared spin–orbit shift and, unless the value is vertical, zero-point energy. A member may never have been made. Each ion has the lowest form that any start reached. Other isomers weren't searched for, and may lie lower. Thresholds of attachment aren't checked against measurements."], "members": [{"member": "e⁻ + BBr3(CO) → BBr3⁻ + CO (L = CO, carbonyl)", "ωB97M-V": -0.79, "PBE0-D3(BJ)": -0.7, "r²SCAN-D4": -0.77, "B2GP-PLYP-D3(BJ)": -0.79, "CCSD(T)": -0.92}, {"member": "e⁻ + BBr3(PMe3) → BBr3⁻ + PMe3 (L = PMe3, trimethylphosphine)", "ωB97M-V": 0.72, "PBE0-D3(BJ)": 0.71, "r²SCAN-D4": 0.51, "B2GP-PLYP-D3(BJ)": 0.77, "CCSD(T)": 0.64}, {"member": "e⁻ + BBr3(NHMe2) → BBr3⁻ + HNMe2 (L = NHMe2, dimethylamine)", "ωB97M-V": 0.69, "PBE0-D3(BJ)": 0.51, "r²SCAN-D4": 0.34, "B2GP-PLYP-D3(BJ)": 0.62, "CCSD(T)": 0.63}, {"member": "e⁻ + BBr3(py) → BBr3⁻ + pyridine (L = py, pyridine)", "ωB97M-V": 0.45, "PBE0-D3(BJ)": 0.32, "r²SCAN-D4": 0.16, "B2GP-PLYP-D3(BJ)": 0.42, "CCSD(T)": 0.39}, {"member": "e⁻ + BBr3(NCMe) → BBr3⁻ + MeCN (L = NCMe, acetonitrile)", "ωB97M-V": -0.33, "PBE0-D3(BJ)": -0.41, "r²SCAN-D4": -0.54, "B2GP-PLYP-D3(BJ)": -0.37, "CCSD(T)": -0.46}, {"member": "e⁻ + BBr3(OMe2) → BBr3⁻ + Me2O (L = OMe2, dimethyl ether)", "ωB97M-V": -0.18, "PBE0-D3(BJ)": -0.43, "r²SCAN-D4": -0.55, "B2GP-PLYP-D3(BJ)": -0.28, "CCSD(T)": -0.28}, {"member": "e⁻ + BBr3(thf) → BBr3⁻ + THF (L = thf, tetrahydrofuran)", "ωB97M-V": 0.09, "PBE0-D3(BJ)": -0.17, "r²SCAN-D4": -0.28, "B2GP-PLYP-D3(BJ)": 0.01, "CCSD(T)": -0.02}, {"member": "e⁻ + BBr3(SMe2) → BBr3⁻ + Me2S (L = SMe2, dimethyl sulfide)", "ωB97M-V": 0.03, "PBE0-D3(BJ)": -0.04, "r²SCAN-D4": -0.21, "B2GP-PLYP-D3(BJ)": 0.02, "CCSD(T)": -0.07}], "agreement": {"margin": 0.05, "all methods": {"on_each_member's_sign": {"agree": 6, "disagree": 1, "too_close_to_tell": 1}, "on_each_pair's_order": {"agree": 25, "disagree": 1, "too_close_to_tell": 2}}, "PBE0-D3(BJ) against ωB97M-V": {"on_each_member's_sign": {"agree": 6, "disagree": 1, "too_close_to_tell": 1}, "on_each_pair's_order": {"agree": 25, "disagree": 1, "too_close_to_tell": 2}, "mean_difference": -0.111, "mean_absolute_difference_as_percent_of_the_mean_size": 32.6, "mean_absolute_difference_in_changes_between_members_as_percent_of_their_mean_size": 22.9}, "r²SCAN-D4 against ωB97M-V": {"on_each_member's_sign": {"agree": 6, "disagree": 1, "too_close_to_tell": 1}, "on_each_pair's_order": {"agree": 25, "disagree": 1, "too_close_to_tell": 2}, "mean_difference": -0.253, "mean_absolute_difference_as_percent_of_the_mean_size": 62.8, "mean_absolute_difference_in_changes_between_members_as_percent_of_their_mean_size": 22.7}, "B2GP-PLYP-D3(BJ) against ωB97M-V": {"on_each_member's_sign": {"agree": 6, "disagree": 0, "too_close_to_tell": 2}, "on_each_pair's_order": {"agree": 26, "disagree": 0, "too_close_to_tell": 2}, "mean_difference": -0.035, "mean_absolute_difference_as_percent_of_the_mean_size": 11.6, "mean_absolute_difference_in_changes_between_members_as_percent_of_their_mean_size": 9.3}, "CCSD(T) against ωB97M-V": {"on_each_member's_sign": {"agree": 6, "disagree": 0, "too_close_to_tell": 2}, "on_each_pair's_order": {"agree": 26, "disagree": 0, "too_close_to_tell": 2}, "mean_difference": -0.0962, "mean_absolute_difference_as_percent_of_the_mean_size": 23.5, "mean_absolute_difference_in_changes_between_members_as_percent_of_their_mean_size": 5.3}}}]}